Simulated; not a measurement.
{"step": "AlH(CH3)* → Al(CH3)* + H*", "face": "θ-CuAl₂(001)", "about": "Part of a network of reactions for the thermal atomic layer deposition of CuAl2 on itself. The slab was cut from the crystal at rev-vdW-DF2's lattice (a = 6.044, c = 4.870 Å), and is 7.1 Å thick, with its lowest 55% of atoms held and Al outermost. In rev-vdW-DF2 it had the lowest surface energy of 29 endings of 9 low-index faces that aren't polar, each in its smallest cell, at chemical potentials midway between those of the film's equilibria with its two neighbouring solids. In rev-vdW-DF2's tests of this slab with Cl, CO and an adatom, a finer k-mesh than the energies' moved an energy of adsorption by up to 0.07 eV (5.8%), a wider cell (where the site was the same) by 0.02 eV (1.8%), and more held layers by 0.10 eV (8.0%), where the percentages are of those energies' mean size. The film is taken to be this form of the crystal, though it may grow in another, or be amorphous.", "method": "Plane-wave PAW DFT in our DFT code. rev-vdW-DF2 made the structures and vibrations, from starts that learned potentials proposed, and r²SCAN+rVV10, optB88-vdW and RPBE are single points on those structures. optB88-vdW is close kin to rev-vdW-DF2, so their agreement shows little, and RPBE has no dispersion, so it binds large fragments too weakly. A star marks what is adsorbed. Each fragment is alone in its cell on a clean face, where a film that grows is crowded and rough. Energies are electronic, with no zero-point energy unless they say so. The slab is Al64Cu24, with its lowest 48 atoms held, in a cell of 1.46 nm² by 25 Å, with a dipole correction. Its k-mesh is 3×3 for structures and 3×3 for energies, which are extrapolated from a Gaussian smearing of 0.2 eV. Each energy had a search for lower electronic states. rev-vdW-DF2's also tested for a magnet, and the other methods have spin only where it found one. Wavenumbers are with the slab held still, so by the reduced mass the stretch of a bond to one of its atoms is too low, by up to about half where that atom is much the lighter. Reactants and products are each at their lowest found, and apart, from runs that aren't among those timed here. Atoms count as bonded within 1.22 times the sum of their covalent radii plus 0.1 Å, and hollows of different stacking aren't told apart.", "search": "The learned potential PET-MAD began 18 scans and 40 guesses with the bonds half made, and refined the lowest, which it also tried at 24 other places. Another learned potential climbed from 32 copies of the lowest tops. DFT tried 4 of the lowest paths, and a lower one may exist. Moves between sites and conformers are taken to be faster than the step. One calculator jumped between all these structures, which is the likely cause of any warning on its trajectory's energy.", "known_errors": ["Against 15 barriers of small molecules on Ru, Rh, Ir and NiAl, derived from measurements (three are those of functionals that match molecular beams, one of them RPBE), the mean absolute error was 0.41 eV (46% of the mean size) in rev-vdW-DF2, 0.50 (55%) in r²SCAN+rVV10, 0.35 (39%) in optB88-vdW and 0.16 (18%) in RPBE. On average rev-vdW-DF2 put the 7 from the gas 0.56 eV (77%) too low, the 5 splittings on the surface 0.29 eV (31%) too low and the 3 recombinations 0.28 eV (22%) too high. In rev-vdW-DF2, 29 differences between them of over 0.2 eV (0.87 on average) were 58% off, and 86% had the right sign. So rev-vdW-DF2 missed our pass mark (0.2 eV and 25%, with differences under 50% off and 85% right in sign). RPBE met it. Trends between faces are barely tested. No measured case had a halogen, a precursor or a large ligand, or was on Mo or a silicide.", "In all 26 whole reactions that were checked against tabulated enthalpies (of metal halides, carbonyls and RuO₄), all four methods put the way from the gaseous precursor to the film too far uphill, by a mean 1.6 to 1.9 eV a molecule (47% to 57% of the mean size). Their spread doesn't show this error, and how it's shared among the steps is unknown.", "A random 162 steps were searched again on PET-MAD alone, about three times as hard and from another seed. In rev-vdW-DF2 its top was over 0.1 eV lower (about 14% of a typical barrier) in 24, and that much higher in 11. Only 10 of the lower ones were converged saddles that lead to the products, and those were at most 0.5 eV lower.", "As a test of the program alone, VASP made r²SCAN+rVV10 single points on the same structures for 1099 steps of smaller fragments without spin. Its barriers differed from our DFT code's by a mean 0.004 eV (0.6% of their mean size), and by at most 0.03."], "outcome": "The top is a saddle that was converged on DFT's forces, with a negative curvature along its mode. DFT relaxations from its two sides gave the structures before and after it. Those could stop at 0.05 eV/Å, so either may be a shelf and no true minimum.", "top_above_the_reactants_eV": {"rev-vdW-DF2": 0.5, "r²SCAN+rVV10": 0.6, "optB88-vdW": 0.48, "RPBE": 0.44, "range": "0.16 eV, 32% of their mean size (0.12 eV without RPBE)"}, "reaction_energy_eV": {"rev-vdW-DF2": 0.34, "r²SCAN+rVV10": 0.33, "optB88-vdW": 0.43, "RPBE": 0.37, "range": "0.10 eV, 27% of their mean size (0.10 eV without RPBE)", "signs": "agree"}, "rates": {"about": "By transition-state theory, at kT/h over the highest in free energy of the top and the two sides, with no tunnelling, diffusion or count of equivalent paths. Where two fragments meet, a constant is per site, and is to be multiplied by both coverages. The adsorbate's atoms vibrate harmonically on a rigid slab, with imaginary modes and those under 50 cm⁻¹ raised to that, which understates the entropy of what is loosely bound.", "°C": [200, 300, 400], "forward": {"rev-vdW-DF2_zero_point_change_to_the_top_eV": -0.06, "rev-vdW-DF2_prefactor_over_the_top_at_300_°C_per_s": "2.3e+13", "log10_rate_constant_per_s": {"rev-vdW-DF2": [8.5, 9.4, 10.1], "r²SCAN+rVV10": [7.5, 8.6, 9.3], "optB88-vdW": [8.7, 9.6, 10.2], "RPBE": [9.2, 10.0, 10.6], "range": [1.7, 1.4, 1.3], "range_without_RPBE": [1.2, 1.0, 0.9]}}, "backward": {"rev-vdW-DF2_zero_point_change_to_the_top_eV": -0.02, "rev-vdW-DF2_prefactor_over_the_top_at_300_°C_per_s": "3.8e+12", "log10_rate_constant_per_s": {"rev-vdW-DF2": [11.0, 11.3, 11.5], "r²SCAN+rVV10": [9.9, 10.4, 10.7], "optB88-vdW": [12.2, 12.3, 12.3], "RPBE": [12.0, 12.1, 12.2], "range": [2.3, 1.9, 1.6], "range_without_RPBE": [2.3, 1.9, 1.6]}}}, "in_rev-vdW-DF2": {"apart": {"AlH(CH3)*": "Al to 3 Al; H to 1 Al", "Al(CH3)*": "Al to 4 Al and 1 Cu", "H*": "H to 1 Al"}, "along_the_path": {"before": {"eV_against_the_top_on_the_structures_mesh": -0.52, "parting_Al1–H6_Å": 1.77, "bonded": "Al to 3 Al; H to 1 Al"}, "top": {"eV_against_the_top_on_the_structures_mesh": 0.0, "parting_Al1–H6_Å": 3.47, "bonded": "Al to 4 Al; H to 1 Al"}, "after": {"eV_against_the_top_on_the_structures_mesh": -0.26, "parting_Al1–H6_Å": 4.17, "bonded": "Al to 4 Al; H to 2 Al"}}, "at_the_top": {"bonds_to_the_slab_Å": {"Al1–Al(s)": [2.62, 2.62, 2.68, 2.98], "H6–Al(s)": [1.62]}, "own_bonds_Å": {"Al1–C2": 1.98, "C2–H3": 1.1, "C2–H4": 1.1, "C2–H5": 1.1}, "bader_charge_e": -0.31, "bader_charges_e": {"Al1": 1.09, "C2": -0.71, "H3": 0.01, "H4": 0.0, "H5": 0.01, "H6": -0.71}, "work_function_eV": {"clean": 4.06, "with_it": 4.26}, "largest_move_of_a_slab_atom_Å": 1.05, "wavenumbers_cm-1": "61i 53 63 82 161 190 202 428 614 637 639 1160 1398 1399 1684 2939 3019 3023", "structure_Å": "Al1 0.00 0.00 2.14; C2 0.23 -0.23 4.09; H3 1.27 -0.02 4.39; H4 -0.43 0.45 4.65; H5 -0.01 -1.26 4.39; H6 2.44 -2.44 1.79; Al(s) -1.47 1.47 0.45; Al(s) -1.04 -1.61 0.36; Al(s) 1.61 1.04 0.36; Al(s) 1.75 -1.75 0.50"}}, "notes_on_the_results": {"doubts": ["The top moves an atom of the slab by 1.05 Å, so it doesn't simply lie on the face as that was cut."]}, "run_times": ["a search for a fragment's poses with the learned potential PET-MAD (94 atoms): 311 s on 16 vCPUs (AMD EPYC).", "a search for a step's saddles with the learned potential PET-MAD (94 atoms): 978 s on 16 vCPUs (AMD EPYC).", "rev-vdW-DF2 search for a saddle and its ends in our DFT code, with the learned potential PET-MAD choosing the steps, 2 runs (94 atoms): 872 to 1,301 s each on 16 vCPUs (AMD EPYC).", "rev-vdW-DF2 relaxation of a slab in our DFT code (88 atoms): 45 s on 16 vCPUs (AMD EPYC).", "rev-vdW-DF2 single point on a slab in our DFT code, with a search for lower electronic states, 3 runs (88 to 94 atoms): 29 to 387 s each on 16 vCPUs (AMD EPYC).", "r²SCAN+rVV10 single point on a slab in our DFT code, with a search for lower electronic states, 2 runs (88 to 94 atoms): 112 to 239 s each on 16 vCPUs (AMD EPYC).", "optB88-vdW single point on a slab in our DFT code, with a search for lower electronic states, 2 runs (88 to 94 atoms): 32 to 78 s each on 16 vCPUs (AMD EPYC).", "RPBE single point on a slab in our DFT code, with a search for lower electronic states, 2 runs (88 to 94 atoms): 34 to 52 s each on 16 vCPUs (AMD EPYC).", "searches for saddles and their ends with a learned potential, and not DFT (94 atoms): 9 s on one shared H100.", "rev-vdW-DF2 force constants of an adsorbate by finite differences in our DFT code (94 atoms): 1,060 s on 16 vCPUs (AMD EPYC)."]}